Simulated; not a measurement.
{"formula": "KTlF2", "space_group": "P2_1/m", "property": "effective masses", "method": {"name": "r²SCAN without spin–orbit coupling or phonons, as the bare bands' conductivity masses, averaged over each edge's carriers at 300 K", "program": "The DFT code and BoltzTraP2 26.3.1", "known_error": "Without spin–orbit coupling, masses in compounds of Tl, Pb, Bi, Po or At can be far off, and in our tests on two lead chalcogenides were about four times the measured ones or more."}, "notes": ["A carrier's mass is the harmonic mean over directions.", "The distance to the next band is the least at one k-point, among the states within 0.1 eV of the edge.", "Spin–orbit coupling on its heavy atoms can change the masses markedly.", "Coordinates of k are in the reciprocal axes of the conventional cell.", "The remaining notes are on the crystal's structure and ground state.", "Without spin–orbit coupling, the gap in r²SCAN of a halide of Tl or Pb is typically about 10% too narrow.", "With spin–orbit coupling a gap in r²SCAN is usually too narrow, so it needn't be nearer the real one than the gap without."], "values": {"electron_mass_mₑ": 0.52, "electron_masses_by_direction_mₑ": {"along b": 0.32, "along c": 0.42, "along a": 4.6}, "electron_density_of_states_mass_mₑ": 1.3, "effective_density_of_conduction_states_at_300_K_per_cm3": 3.7e+19, "conduction_bottom_at": "near k = (0.05, 0.38, −0.5)", "distance_to_the_next_conduction_band_eV": 0.3, "hole_mass_mₑ": 0.92, "hole_masses_by_direction_mₑ": {"along a": 0.55, "along b": 0.99, "along c": 2.2}, "hole_density_of_states_mass_mₑ": 1.9, "effective_density_of_valence_states_at_300_K_per_cm3": 6.6e+19, "valence_top_at": "near k = (0.5, 0.36, −0.5)", "distance_to_the_next_valence_band_eV": 0.08}, "structure": {"cell": {"a": 5.41, "b": 5.314, "c": 5.63, "beta": 91.09}, "sites": [["K", "2e", 0.0015, 0.25, 0.2617], ["Tl", "2e", 0.5088, 0.25, 0.7729], ["F", "2e", 0.0337, 0.25, 0.747], ["F", "2e", 0.5028, 0.25, 0.3392]], "relaxed_in": "r²SCAN", "starting_structure": "a calculated one from the Open Quantum Materials Database"}, "ground_state": {"method": "r²SCAN", "program": "dft", "energy_above_hull_meV_per_atom": 24, "magnetic_order": "none"}, "run_times": {"this_property": ["r²SCAN single point with band energies, 2 runs (8 atoms, 54 k-points): 5 s (bands at 2 k-points) and 7 s (bands at 102 k-points) on 4 vCPUs.", "r²SCAN single point with band energies, 4 runs (8 atoms, 54 k-points): from 4 s (bands at 287 k-points) to 12 s (bands at 262 k-points) on 16 vCPUs, summing to 33 s.", "BoltzTraP2, band interpolation and Boltzmann transport (8 atoms, 4 bands, 615 irreducible k-points): 6 s on 4 vCPUs (Intel Xeon).", "Together these used 10 vCPU-minutes."]}}